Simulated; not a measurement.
{"formula": "MgSO4·H2O", "space_group": "C2/c", "property": "infrared spectrum", "method": {"name": "r²SCAN, from the harmonic vibrations at Γ and the Born charges", "program": "dft", "known_error": "In our tests of r²SCAN on 200 measured infrared and Raman lines of 41 crystals, half of the frequencies were within 1.6% and nine in ten within 7%, soft ones worst, but no intensity was compared with a measurement."}, "notes": ["By symmetry, the optical modes are 11Ag + 13Bg, seen in Raman spectra alone; and 13Au + 14Bu, seen in infrared spectra alone.", "Only a few kinds of bond are examined in naming a mode's motion, so it may also stretch others.", "The lines are at their harmonic, transverse frequencies. Stability away from Γ wasn't calculated. Intensities are areas, averaged over directions and for a mole of the formula as it's written. A relative one has the largest as 100, and is null where symmetry forbids the line. Brackets give the direction of the field that is absorbed. Only the main shares of the kinetic energy are given.", "Harmonic stretches of bonds to H lie several per cent above the real ones.", "The remaining notes are on the crystal's structure and ground state.", "The gap in r²SCAN is typically 20 to 30% too narrow, by our tests."], "values": {"infrared_active_lines": 27, "strongest_line_cm-1": 3308, "its_intensity_km_per_mol": 2419, "total_intensity_km_per_mol": 7499, "highest_polar_longitudinal_frequency_cm-1": 3393, "lines": [{"frequency_cm-1": 65, "symmetry": "Bg", "relative_intensity": null, "raman_active": true, "kinetic_energy": "O 88%", "motion": "turns SO₄ groups"}, {"frequency_cm-1": 116, "symmetry": "Bu (⊥ b)", "relative_intensity": 0, "raman_active": false, "kinetic_energy": "O 91%", "motion": "turns SO₄ groups"}, {"frequency_cm-1": 119, "symmetry": "Bg", "relative_intensity": null, "raman_active": true, "kinetic_energy": "O 81%, S 18%"}, {"frequency_cm-1": 123, "symmetry": "Au (∥ b)", "relative_intensity": 0, "raman_active": false, "kinetic_energy": "O 83%", "motion": "turns SO₄ groups"}, {"frequency_cm-1": 139, "symmetry": "Ag", "relative_intensity": null, "raman_active": true, "kinetic_energy": "O 77%, S 23%", "motion": "shifts SO₄ groups"}, {"frequency_cm-1": 197, "symmetry": "Bu (⊥ b)", "relative_intensity": 5, "raman_active": false, "kinetic_energy": "O 49%, Mg 43%"}, {"frequency_cm-1": 203, "symmetry": "Bg", "relative_intensity": null, "raman_active": true, "kinetic_energy": "O 72%, S 15%"}, {"frequency_cm-1": 222, "symmetry": "Bu (⊥ b)", "relative_intensity": 0, "raman_active": false, "kinetic_energy": "O 65%, Mg 33%", "motion": "turns SO₄ groups"}, {"frequency_cm-1": 225, "symmetry": "Bg", "relative_intensity": null, "raman_active": true, "kinetic_energy": "O 93%", "motion": "turns SO₄ groups"}, {"frequency_cm-1": 231, "symmetry": "Ag", "relative_intensity": null, "raman_active": true, "kinetic_energy": "O 91%", "motion": "turns SO₄ groups"}, {"frequency_cm-1": 231, "symmetry": "Au (∥ b)", "relative_intensity": 0, "raman_active": false, "kinetic_energy": "O 63%, Mg 27%"}, {"frequency_cm-1": 241, "symmetry": "Bu (⊥ b)", "relative_intensity": 9, "raman_active": false, "kinetic_energy": "O 68%, H 25%", "motion": "shifts H₂O groups"}, {"frequency_cm-1": 256, "symmetry": "Bg", "relative_intensity": null, "raman_active": true, "kinetic_energy": "O 78%"}, {"frequency_cm-1": 277, "symmetry": "Ag", "relative_intensity": null, "raman_active": true, "kinetic_energy": "O 89%", "motion": "shifts H₂O groups"}, {"frequency_cm-1": 319, "symmetry": "Au (∥ b)", "relative_intensity": 5, "raman_active": false, "kinetic_energy": "Mg 76%, O 24%"}, {"frequency_cm-1": 328, "symmetry": "Bg", "relative_intensity": null, "raman_active": true, "kinetic_energy": "O 89%", "motion": "shifts H₂O groups"}, {"frequency_cm-1": 329, "symmetry": "Bu (⊥ b)", "relative_intensity": 4, "raman_active": false, "kinetic_energy": "Mg 65%, O 31%", "motion": "stretches Mg–O"}, {"frequency_cm-1": 359, "symmetry": "Bu (⊥ b)", "relative_intensity": 3, "raman_active": false, "kinetic_energy": "O 55%, Mg 40%", "motion": "stretches Mg–O"}, {"frequency_cm-1": 375, "symmetry": "Bu (⊥ b)", "relative_intensity": 9, "raman_active": false, "kinetic_energy": "Mg 57%, O 38%", "motion": "stretches Mg–O"}, {"frequency_cm-1": 377, "symmetry": "Au (∥ b)", "relative_intensity": 2, "raman_active": false, "kinetic_energy": "Mg 86%", "motion": "stretches Mg–O"}, {"frequency_cm-1": 386, "symmetry": "Au (∥ b)", "relative_intensity": 5, "raman_active": false, "kinetic_energy": "Mg 58%, O 38%", "motion": "stretches Mg–O"}, {"frequency_cm-1": 425, "symmetry": "Ag", "relative_intensity": null, "raman_active": true, "kinetic_energy": "O 100%", "motion": "bends SO₄ groups"}, {"frequency_cm-1": 436, "symmetry": "Au (∥ b)", "relative_intensity": 0, "raman_active": false, "kinetic_energy": "O 93%", "motion": "bends SO₄ groups"}, {"frequency_cm-1": 504, "symmetry": "Ag", "relative_intensity": null, "raman_active": true, "kinetic_energy": "O 98%", "motion": "bends SO₄ groups"}, {"frequency_cm-1": 532, "symmetry": "Au (∥ b)", "relative_intensity": 1, "raman_active": false, "kinetic_energy": "O 92%", "motion": "bends SO₄ groups"}, {"frequency_cm-1": 588, "symmetry": "Bg", "relative_intensity": null, "raman_active": true, "kinetic_energy": "O 47%, H 38%, S 16%"}, {"frequency_cm-1": 593, "symmetry": "Bu (⊥ b)", "relative_intensity": 18, "raman_active": false, "kinetic_energy": "O 53%, H 23%, S 22%", "motion": "bends SO₄ groups"}, {"frequency_cm-1": 620, "symmetry": "Bu (⊥ b)", "relative_intensity": 9, "raman_active": false, "kinetic_energy": "O 61%, S 21%", "motion": "bends SO₄ groups"}, {"frequency_cm-1": 621, "symmetry": "Bg", "relative_intensity": null, "raman_active": true, "kinetic_energy": "O 76%, S 23%", "motion": "bends SO₄ groups"}, {"frequency_cm-1": 625, "symmetry": "Ag", "relative_intensity": null, "raman_active": true, "kinetic_energy": "O 78%, S 22%", "motion": "bends SO₄ groups"}, {"frequency_cm-1": 630, "symmetry": "Au (∥ b)", "relative_intensity": 1, "raman_active": false, "kinetic_energy": "O 72%, S 22%", "motion": "bends SO₄ groups"}, {"frequency_cm-1": 697, "symmetry": "Bg", "relative_intensity": null, "raman_active": true, "kinetic_energy": "O 48%, H 44%"}, {"frequency_cm-1": 703, "symmetry": "Bu (⊥ b)", "relative_intensity": 5, "raman_active": false, "kinetic_energy": "H 50%, O 41%", "motion": "turns H₂O groups"}, {"frequency_cm-1": 910, "symmetry": "Bu (⊥ b)", "relative_intensity": 36, "raman_active": false, "kinetic_energy": "H 77%, O 19%", "motion": "turns H₂O groups"}, {"frequency_cm-1": 946, "symmetry": "Au (∥ b)", "relative_intensity": 0, "raman_active": false, "kinetic_energy": "H 96%", "motion": "turns H₂O groups"}, {"frequency_cm-1": 957, "symmetry": "Bg", "relative_intensity": null, "raman_active": true, "kinetic_energy": "H 88%", "motion": "turns H₂O groups"}, {"frequency_cm-1": 973, "symmetry": "Ag", "relative_intensity": null, "raman_active": true, "kinetic_energy": "H 96%", "motion": "turns H₂O groups"}, {"frequency_cm-1": 1023, "symmetry": "Ag", "relative_intensity": null, "raman_active": true, "kinetic_energy": "O 91%", "motion": "stretches S–O"}, {"frequency_cm-1": 1024, "symmetry": "Au (∥ b)", "relative_intensity": 4, "raman_active": false, "kinetic_energy": "O 92%", "motion": "stretches S–O"}, {"frequency_cm-1": 1086, "symmetry": "Bg", "relative_intensity": null, "raman_active": true, "kinetic_energy": "O 56%, S 43%", "motion": "stretches S–O antisymmetrically"}, {"frequency_cm-1": 1105, "symmetry": "Bu (⊥ b)", "relative_intensity": 16, "raman_active": false, "kinetic_energy": "O 50%, S 40%", "motion": "stretches S–O antisymmetrically"}, {"frequency_cm-1": 1117, "symmetry": "Ag", "relative_intensity": null, "raman_active": true, "kinetic_energy": "O 62%, S 38%", "motion": "stretches S–O antisymmetrically"}, {"frequency_cm-1": 1144, "symmetry": "Au (∥ b)", "relative_intensity": 28, "raman_active": false, "kinetic_energy": "O 60%, S 39%", "motion": "stretches S–O antisymmetrically"}, {"frequency_cm-1": 1187, "symmetry": "Bu (⊥ b)", "relative_intensity": 33, "raman_active": false, "kinetic_energy": "O 56%, S 42%", "motion": "stretches S–O antisymmetrically"}, {"frequency_cm-1": 1223, "symmetry": "Bg", "relative_intensity": null, "raman_active": true, "kinetic_energy": "O 55%, S 43%", "motion": "stretches S–O antisymmetrically"}, {"frequency_cm-1": 1589, "symmetry": "Ag", "relative_intensity": null, "raman_active": true, "kinetic_energy": "H 94%", "motion": "bends H₂O groups"}, {"frequency_cm-1": 1603, "symmetry": "Au (∥ b)", "relative_intensity": 3, "raman_active": false, "kinetic_energy": "H 93%", "motion": "bends H₂O groups"}, {"frequency_cm-1": 3308, "symmetry": "Bu (⊥ b)", "relative_intensity": 100, "raman_active": false, "kinetic_energy": "H 92%", "motion": "stretches O–H antisymmetrically"}, {"frequency_cm-1": 3309, "symmetry": "Ag", "relative_intensity": null, "raman_active": true, "kinetic_energy": "H 96%", "motion": "stretches O–H symmetrically"}, {"frequency_cm-1": 3312, "symmetry": "Bg", "relative_intensity": null, "raman_active": true, "kinetic_energy": "H 92%", "motion": "stretches O–H antisymmetrically"}, {"frequency_cm-1": 3326, "symmetry": "Au (∥ b)", "relative_intensity": 14, "raman_active": false, "kinetic_energy": "H 96%", "motion": "stretches O–H symmetrically"}]}, "structure": {"cell": {"a": 6.783, "b": 7.775, "c": 7.507, "beta": 116.09}, "sites": [["Mg", "4c", 0.25, 0.25, 0], ["H", "8f", 0.0875, 0.0439, 0.7057], ["S", "4e", 0, 0.4113, 0.25], ["O", "4e", 0, 0.8812, 0.25], ["O", "8f", 0.0259, 0.3037, 0.1013], ["O", "8f", 0.1972, 0.477, 0.8466]], "relaxed_in": "r²SCAN", "starting_structure": "a measured one from the Crystallography Open Database"}, "ground_state": {"method": "r²SCAN", "program": "dft", "energy_above_hull_meV_per_atom": 0, "magnetic_order": "none"}, "notes_on_the_results": {"notes": ["The Born charges, as means over directions and each element's atoms, are 2.22 for Mg, 0.67 for H, 3.49 for S and −1.41 for O. A line's dipole needn't follow from the mean Born charges, since their principal values run from 0.34 to 1.26 for H and from −2.35 to −0.85 for O."]}, "run_times": {"this_property": ["r²SCAN DFPT Γ-point phonons, permittivity and Born charges with their ground state (18 atoms, 63 k-points, further k-points of its own for the field's response): 24 s on 16 vCPUs (AMD EPYC)."]}}